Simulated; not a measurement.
{"formula": "TaNi2Ir", "space_group": "P4/mmm", "property": "orbital make-up of the electronic states", "method": {"name": "r²SCAN, with Löwdin's projections of the states", "program": "our DFT code", "known_error": "In our tests on 61 crystals, our DFT code and VASP agreed within 0.05 eV on a centre and 1 point on a share nine times in ten, but another choice of orbitals often changes a share by 10 to 60% of itself, and typically moves a centre by 0.1 eV, or by 0.3 for an early metal's d and 0.7 for a metal's p."}, "notes": ["Our DFT code projects the states on free atoms' orbitals, made orthogonal by Löwdin's method, and our own script averages over energy, so counts and shares are approximate.", "A shell's centre is the mean energy of the middle 80% of its filled states, over all its element's atoms, and its marks are the means around their 10% and 90% points. Its count includes its share of the bonds, so a formally empty shell has one too.", "Energies are from the Fermi level, and states are counted down to −12 eV, or −17 for Ta 5d. A shell may have gaps between its marks, so its centre is a mean and needn't be a level. Weight in a distant band can pull a mark far out, and the centre too.", "Densities of states are of both spins, and are converged to about 5%, except beside narrow peaks and in dips. Those at the Fermi level are averaged over about 0.1 eV, so beside a steep edge they take in its tail.", "The rest of the states lies in shells that aren't named, such as most elements' outer s, or in no orbital, as between the atoms. Most metals' empty p shells aren't projected on, so their neighbours' counts and shares take in part of that weight.", "These states are calculated without spin–orbit coupling, which would split Ir 5d and Ta 5d."], "caution": "The crystal's structure or ground state is in some doubt; see the notes after the results.", "structure": {"cell": {"a": 3.72, "c": 3.775}, "sites": [["Ta", "1a", 0, 0, 0], ["Ni", "2e", 0, 0.5, 0.5], ["Ir", "1c", 0.5, 0.5, 0]], "relaxed_in": "r²SCAN", "starting_structure": "a calculated one from the Alexandria database"}, "values": {"filled_shells": {"Ta 5d": {"electrons_per_atom": 4.0, "centre_eV": -4.22, "lower_mark_eV": -6.5, "upper_mark_eV": -1.8}, "Ni 3d": {"electrons_per_atom": 8.8, "centre_eV": -2.58, "lower_mark_eV": -4.6, "upper_mark_eV": -1.2}, "Ir 5d": {"electrons_per_atom": 8.0, "centre_eV": -4.1, "lower_mark_eV": -6.2, "upper_mark_eV": -1.5}}, "states_at_the_fermi_level_per_eV_per_atom": 0.21, "mean_states_per_eV_per_atom_in_ranges_from_the_fermi_level": {"−1.5 to 0 eV": 0.63, "−0.3 to 0 eV": 0.15, "0 to 0.3 eV": 0.69, "0 to 1.5 eV": 0.89}, "shares_at_the_fermi_level_percent": {"Ni 3d": 38, "Ta 5d": 27, "Ir 5d": 12, "the rest": 22}, "states_at_the_fermi_level_per_eV_per_atom_of_its_element": {"Ta 5d": 0.23, "Ni 3d": 0.16, "Ir 5d": 0.1}}, "ground_state": {"method": "r²SCAN", "program": "our DFT code", "energy_above_hull_meV_per_atom": 27, "magnetic_order": "none"}, "notes_on_the_results": {"notes": ["Within 1.5 eV of the Fermi level the density of states, per eV and atom and averaged over about 0.1 eV, is highest (1.26) at the lower end of that range. Within 1.5 eV of the Fermi level it is lowest (0.15) at −0.25 eV.", "The remaining notes are on the crystal's structure and ground state.", "The crystal lies 27 meV per atom above another structure of this formula, one from OQMD in space group Cmcm."]}, "run_times": {"this_property": ["Our DFT code, r²SCAN single point with density of states (4 atoms, 10×10×10 k-mesh, 5,508-point k-mesh for the density of states): 15 s on 4 vCPUs (AMD EPYC)."]}}